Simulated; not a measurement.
{"formula": "Sc5Zn", "space_group": "C2/m", "property": "altermagnetism and spin splitting", "method": {"name": "r²SCAN", "program": "dft", "known_error": "Its classing of a given order agreed with a second analysis for all 137 antiferromagnets in our tests, so it is as sure as the calculated order and structure."}, "caution": "The crystal's structure or ground state is in some doubt; see the notes after the results.", "values": {"is_altermagnet": false, "largest_spin_moment_within_a_sphere_μB": 0.31}, "structure": {"cell": {"a": 11.271, "b": 3.385, "c": 7.834, "beta": 112.73}, "sites": [["Sc", "2a", 0, 0, 0], ["Sc", "4i", 0.3289, 0, 0.1982], ["Sc", "4i", 0.358, 0, 0.6369], ["Zn", "2c", 0, 0, 0.5]], "relaxed_in": "r²SCAN", "starting_structure": "a calculated one from the Alexandria database"}, "ground_state": {"method": "r²SCAN", "program": "dft", "energy_above_hull_meV_per_atom": 64, "magnetic_order": "antiferromagnetic", "kind_of_order_is_decided_in_this_method": false}, "notes_on_the_results": {"notes": ["In the calculated order, spins are parallel out to 3.42 Å, and opposed in all of the Sc2–Sc2 pairs at 4.81 Å and in none of the Sc1–Sc2 pairs at 4.81 Å. An element's sites are numbered as they come in the structure. The real crystal's pattern can be another.", "It isn't an altermagnet, since a translation takes one spin's atoms to the other's, which makes the two spins' bands the same at every k-point. None of the orders that were searched is one.", "The remaining notes are on the crystal's structure and ground state.", "The magnetic order is undecided, since the lowest states are too close to rank with confidence. DFT often gives a metal weak moments that the real one lacks, so this one's may not be real."]}}